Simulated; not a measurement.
{"formula": "MgZr6Zn", "space_group": "P4/mmm", "property": "relaxed structure and formation energy", "method": {"name": "r²SCAN", "program": "dft", "known_error": "On alloys and other crystals with few anions or none in our tests, it missed measured formation enthalpies by 0.05 eV per atom and volumes by 1.5% on average. Its competing phases and elements may have used any of our builds. Put on one zero, their energies agreed within 0.13 meV per atom in nine of ten, but about one magnetic run in fifty ended in another state."}, "notes": ["A learned potential took the relaxation's first steps, and DFT finished it. No distortion of lower symmetry was looked for, except any that an order of spins or orbitals brings, so the crystal may be unstable against one.", "The hull is built from a list of measured and predicted phases of these elements, in the same method. Most of those were relaxed by a learned potential and then loosely by DFT, which in a few left the potential's cell as it was.", "In our tests the cohesive energies of 22 transition metals missed by 0.4 eV per atom on average, and a compound carries its elements' errors in proportion.", "The states at the Fermi level are averaged over about 0.1 eV.", "A label such as Zr1 counts that element's sites, in the structure's order.", "The formation energy is relative to hcp Mg, ω-Zr (lower in r²SCAN than its usual form) and hcp Zn.", "Our list of phases has no other structure of this formula, so none was compared."], "structure": {"cell": {"a": 4.412, "c": 8.827}, "sites": [["Mg", "1a", 0, 0, 0], ["Zr", "1c", 0.5, 0.5, 0], ["Zr", "1d", 0.5, 0.5, 0.5], ["Zr", "4i", 0, 0.5, 0.2579], ["Zn", "1b", 0, 0, 0.5]], "relaxed_in": "r²SCAN", "before_relaxation": {"source": "a calculated one from the Alexandria database", "space_group": "P4/mmm", "cell": {"a": 4.421, "c": 8.832}, "sites": [["Mg", "1a", 0, 0, 0], ["Zr", "1c", 0.5, 0.5, 0], ["Zr", "1d", 0.5, 0.5, 0.5], ["Zr", "4i", 0, 0.5, 0.2571], ["Zn", "1b", 0, 0, 0.5]]}}, "values": {"formation_energy_eV_per_atom": -0.033, "energy_above_hull_meV_per_atom": 53, "cohesive_energy_eV_per_atom": 4.7, "band_gap_eV": 0.0, "states_at_fermi_level_per_eV_per_atom": 0.81, "unenhanced_sommerfeld_coefficient_mJ_per_K2_per_mol_of_atoms": 1.91, "density_g_per_cm3": 6.16, "volume_Å3_per_atom": 21.48, "magnetic_order": "none", "dimensions_of_bonding": 3, "is_polar": false, "nearest_neighbours_Å": {"Zr–Zn": 3.07, "Zr–Zr": 3.07, "Mg–Zr": 3.12}, "neighbours": {"Mg": "12 Zr (4 at 3.12 and 8 at 3.17 Å) [cuboctahedron]", "Zr1": "4 Mg at 3.12 Å and 8 Zr at 3.17 Å [cuboctahedron]", "Zr2": "8 Zr at 3.07 Å and 4 Zn at 3.12 Å [cuboctahedron]", "Zr3": "8 Zr (2 at 3.07, 4 at 3.12 and 2 at 3.17 Å), 2 Zn at 3.07 Å and 2 Mg at 3.17 Å [cuboctahedron]", "Zn": "12 Zr (8 at 3.07 and 4 at 3.12 Å) [cuboctahedron]"}, "lowest_mixture_of_other_formulas": [{"formula": "Zr", "share_of_atoms": 0.5}, {"formula": "MgZr", "space_group": "P4/nmm", "share_of_atoms": 0.25, "formation_energy_eV_per_atom": -0.023, "structure_is_from": "OQMD"}, {"formula": "ZrZn", "space_group": "Pm-3m", "share_of_atoms": 0.25, "formation_energy_eV_per_atom": -0.322, "structure_is_from": "the Materials Project"}], "energy_above_that_mixture_meV_per_atom": 53}, "notes_on_the_results": {"notes": ["No lower state came from starting with parallel or opposed spins."]}, "run_times": {"relaxation_and_ground_state": ["The learned potential PET-MAD, first guess at the structure, which DFT may not use (8 atoms): 13 s on 4 vCPUs (AMD EPYC).", "r²SCAN single point, 11 runs (8 atoms): from 8 s (192 k-points, light settings) to 18 s (192 k-points, spin-polarised, light settings) on 4 vCPUs (AMD EPYC), summing to 2.4 min.", "r²SCAN relaxation (8 atoms, 192 k-points, 5 steps): 14 s on 4 vCPUs (AMD EPYC).", "r²SCAN single point with band energies (8 atoms, 294 k-points, bands at 144 k-points): 9 s on 16 vCPUs (AMD EPYC).", "Together these used 14 vCPU-minutes."]}}